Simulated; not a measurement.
{"formula": "Sn2OF5", "space_group": "C2/m", "property": "Seebeck coefficient against doping and temperature", "of": {"carriers": "electrons"}, "method": {"name": "Boltzmann equation at a constant relaxation time, on HSE06's bands with spin–orbit coupling, as our own script fitted them to its levels and r²SCAN's", "program": "The DFT code and BoltzTraP2 26.3.1"}, "notes": ["BoltzTraP2 interpolated the bands from 321 k-points that symmetry leaves distinct, and misses further points near the edges by about 1 meV.", "Each mass is that of one parabolic band with as many electrons and the same conductivity or Seebeck coefficient.", "The values without an axis are for grains of all orientations side by side. In so low a symmetry the axes are the conductivity's principal ones, which are found anew at each doping and temperature.", "While one sign of carrier conducts, the coefficient depends on how the relaxation time changes with energy, and not on its length. The second set of values has scattering in proportion to the density of states, which in doped crystals missed measurements by more, nearly always falling short, and sometimes had the wrong sign.", "The highest power factor is sought among the dopings of 10¹⁷ to 10²¹ per cm³ that give the coefficient the carriers' own sign, and leave the Fermi level within 0.5 eV of the gap.", "Doping only moves the Fermi level in the static crystal's bands, which is crude at 10²¹ per cm³. Phonon drag and polarons are left out, and whether the crystal can be so doped or so heated isn't calculated.", "The remaining notes are on the crystal's structure and ground state.", "The gap of a halide in r²SCAN is typically 25 to 35% too narrow, by our tests."], "caution": "Some of these results are doubtful; see the notes after them.", "values": {"net_doping_per_cm3": [1e+18, 1e+19, 1e+20, 1e+21], "seebeck_coefficient_microvolt_per_K": {"300 K": [-402, -211, -68, null], "600 K": [-492, -297, -124, null], "900 K": [-546, -350, -166, null]}, "seebeck_coefficient_with_scattering_by_density_of_states_microvolt_per_K": {"300 K": [-352, -167, -42, null], "600 K": [-442, -248, -83, null], "900 K": [-492, -296, -117, null]}, "seebeck_coefficient_by_axis_microvolt_per_K": {"best conducting": {"300 K": [-403, -213, -70, null], "600 K": [-495, -300, -127, null], "900 K": [-551, -355, -172, null]}, "second": {"300 K": [-401, -210, -67, null], "600 K": [-491, -296, -123, null], "900 K": [-545, -349, -166, null]}, "third": {"300 K": [-401, -210, -66, null], "600 K": [-490, -294, -119, null], "900 K": [-540, -343, -156, null]}}, "conductivity_over_relaxation_time_1e18_per_ohm_m_s": {"300 K": [0.057, 0.56, 5.3, null], "600 K": [0.054, 0.54, 5.2, null], "900 K": [0.052, 0.52, 5.0, null]}, "conductivity_over_relaxation_time_by_axis_1e18_per_ohm_m_s": {"best conducting": {"300 K": [0.065, 0.65, 6.3, null], "600 K": [0.063, 0.63, 6.2, null], "900 K": [0.062, 0.62, 6.0, null]}, "second": {"300 K": [0.057, 0.56, 5.3, null], "600 K": [0.054, 0.54, 5.1, null], "900 K": [0.051, 0.51, 4.9, null]}, "third": {"300 K": [0.048, 0.47, 4.4, null], "600 K": [0.046, 0.45, 4.2, null], "900 K": [0.043, 0.42, 4.0, null]}}, "fermi_level_above_the_conduction_band_bottom_eV": {"300 K": [-0.06, 0.01, 0.15, null], "600 K": [-0.17, -0.04, 0.13, null], "900 K": [-0.3, -0.12, 0.11, null]}, "conductivity_mass_in_electron_masses": {"300 K": [0.5, 0.5, 0.53, null], "600 K": [0.52, 0.52, 0.55, null], "900 K": [0.54, 0.55, 0.57, null]}, "seebeck_mass_in_electron_masses": {"300 K": [0.49, 0.49, 0.5, null], "600 K": [0.5, 0.5, 0.5, null], "900 K": [0.5, 0.5, 0.51, null]}, "highest_power_factor_over_relaxation_time_1e10_W_per_m_K2_s": {"300 K": 2.9, "600 K": 7.9, "900 K": 14}, "doping_at_that_power_factor_per_cm3": {"300 K": 3e+19, "600 K": 8e+19, "900 K": 1e+20}, "seebeck_coefficient_at_that_power_factor_microvolt_per_K": {"300 K": -129, "600 K": -136, "900 K": -142}, "gap_of_these_bands_eV": 3.32}, "structure": {"cell": {"a": 9.185, "b": 6.685, "c": 8.33, "beta": 116.46}, "sites": [["Sn", "2a", 0, 0, 0], ["Sn", "2c", 0, 0, 0.5], ["Sn", "4i", 0.4718, 0, 0.1759], ["O", "4g", 0, 0.3053, 0], ["F", "4i", 0.1038, 0, 0.2609], ["F", "4i", 0.2225, 0, -0.0014], ["F", "4i", 0.2995, 0, 0.6473], ["F", "8j", 0.087, 0.2908, 0.7001]], "relaxed_in": "r²SCAN", "starting_structure": "a measured one from the Crystallography Open Database"}, "ground_state": {"method": "r²SCAN", "program": "dft", "energy_above_hull_meV_per_atom": 0, "magnetic_order": "none"}, "notes_on_the_results": {"notes": ["The bands are r²SCAN's, corrected by a fit to HSE06's own levels at 38 k-points. Near the edges the fit misses a point that is left out of it by about 1 meV, on average.", "The bands have a gap of 3.32 eV, against a gap of 2.55 eV in r²SCAN with spin–orbit coupling.", "Within 0.3 eV of their bottom, the conduction bands have minima at the zone-boundary point k = (0, 0, 0.5) (one valley). Here k is in the reciprocal axes of the conventional cell. Valleys with a barrier of under 15 meV between them count as one.", "A null Seebeck coefficient at one doping is where the Fermi level would lie over 0.5 eV beyond the gap, which wasn't calculated."], "on_the_method": {"known_error": "In our only tests with gaps over 1 eV in r²SCAN, on three oxides and TiCoSb, whose gaps reach 2.2 eV, it fell short of all 14 measured coefficients, typically by a third."}}, "run_times": {"this_property": ["r²SCAN+SOC single point with band energies, 7 runs (16 atoms, 48 k-points): from 11 s (bands at 8 k-points) to 39 s (bands at 88 k-points) on 16 vCPUs (AMD EPYC), summing to 3.1 min.", "Gaussian-process model of a hybrid's correction to the bands, 3 runs: 1 to 2 s each on 4 vCPUs (AMD EPYC), summing to 5 s.", "HSE06+SOC single point with band energies, 2 runs (16 atoms, 18 k-points, light settings): 2.0 min (bands at 12 k-points) and 2.8 min (bands at 18 k-points) on 16 vCPUs (AMD EPYC).", "BoltzTraP2, band interpolation and Boltzmann transport (16 atoms, 2 bands, 321 irreducible k-points): 4 s on 4 vCPUs (AMD EPYC).", "BoltzTraP2, band interpolation and search for valleys (16 atoms, 2 bands, 321 irreducible k-points): 3 s on 4 vCPUs (AMD EPYC).", "Together these used 2.1 vCPU-hours."]}}